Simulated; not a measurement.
{"formula": "CaIr6Si4", "space_group": "P-6m2", "property": "Mössbauer parameters", "of": {"nucleus": "193Ir"}, "method": {"name": "r²SCAN", "program": "dft", "known_error": "These runs use's own PAW data, which differ from the ground state's."}, "notes": ["Spin–orbit coupling is left out, which can move the gradients at and beside Ir. In our tests it moved some heavy elements' by next to nothing, and Bi's in Bi₂Se₃ by over half."], "structure": {"cell": {"a": 7.002, "c": 3.798}, "sites": [["Ca", "1a", 0, 0, 0], ["Ir", "3j", 0.5332, 0.4668, 0], ["Ir", "3k", 0.1989, 0.8011, 0.5], ["Si", "1c", "1/3", "2/3", 0], ["Si", "3k", 0.8038, 0.1962, 0.5]], "relaxed_in": "r²SCAN", "starting_structure": "a calculated one from the Alexandria database"}, "values": {"sites": {"Ir1": {"isomer_shift_mm_per_s": -0.58, "quadrupole_splitting_mm_per_s": 2.2, "Vzz_1e21_V_per_m2": 14.2, "asymmetry": 0.2, "Vzz_axis": "at right angles to c"}, "Ir2": {"isomer_shift_mm_per_s": -0.44, "quadrupole_splitting_mm_per_s": -1.64, "Vzz_1e21_V_per_m2": -9.99, "asymmetry": 0.62, "Vzz_axis": "at right angles to c"}}, "mean_isomer_shift_mm_per_s": -0.51}, "ground_state": {"method": "r²SCAN", "program": "dft", "energy_above_hull_meV_per_atom": 6, "magnetic_order": "none"}, "notes_on_the_results": {"notes": ["The parameters are for atoms at rest. Velocities are for the γ ray of 73 keV. The splitting has the sign of eQVzz, for the ground level's tabulated quadrupole moment Q of +751 mb (Stone, IAEA, INDC(NDS)-0833, 2021). A site's number counts its element's sites in the structure's order.", "By Löwdin's projections in the DFT code, Ir1's d orbitals hold 8.06 electrons, and dxy + dx²−y² − (dxz + dyz)/2 − dz² is +0.05, with z along the axis of Vzz; Ir2's d orbitals hold 8.14 electrons, and dxy + dx²−y² − (dxz + dyz)/2 − dz² is +0.09, with z along the axis of Vzz. These counts move charge from anions to cations, so they compare only between sites with like neighbours, and to about 0.03 electron. A positive imbalance makes Vzz more positive, but uneven p orbitals, which aren't counted, often outweigh it.", "The isomer shift is against Ir metal, from the density at the nucleus by a straight line that is fitted to the measured shifts of 7 sites. So few sites make the known error itself unsure, and five of them are complex ions, which we calculated in salts of our own choice."]}, "run_times": {"this_property": ["r²SCAN single point with electric field gradients (11 atoms, 1,377 k-points): 77 s on 4 vCPUs (Intel Xeon).", "r²SCAN single point with electric field gradients on a coarser k-mesh as a check (11 atoms, 637 k-points): 46 s on 4 vCPUs (Intel Xeon).", "r²SCAN single point (11 atoms, 637 k-points): 24 s on 4 vCPUs (AMD EPYC).", "Together these used 9.8 vCPU-minutes."]}}